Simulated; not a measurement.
{"property": "binding of a point defect to a dislocation", "host": "Si", "host_structure": "diamond-cubic", "dislocation": "90° Shockley partial", "burgers_vector": "1/6⟨112⟩, 2.22 Å long", "line": "⟨110⟩", "glide_plane": "{111}", "form": "glide set, with the single-period reconstruction, which in r²SCAN lies 0.06 eV/Å above the lowest form found", "defect": "interstitial Na", "series": ["Interstitials at the 90° Shockley partial (single period) in Si, by defect", "Interstitial Na at the dislocations of Si, by dislocation", "Interstitial Na at the 90° Shockley partial (single period) in diamond-cubic elements, by host"], "definition": "The defect's energy in the perfect crystal less that at its best place found at the core, each over the same cell without it, so that a positive value means attraction. The defect is defined by the atoms added and removed, and may take any shape. The main value has the Fermi level at the middle of each method's own gap, and on each side the charge that HSE06 makes stable there, among those found. The cores' own bands keep their filling.", "cell": "A periodic cell of 576 atoms, 15.4 Å long along the line, has two straight dislocations of opposite sign, joined by a ribbon of intrinsic stacking fault. Each lies 19 Å from the nearest other, and the cell was strained to cancel its mean stress, except along the line. One dislocation takes the defect.", "method": "Plane-wave PAW DFT in our DFT code, at 0 K, with no vibrations or spin–orbit coupling. Every run has a cutoff of 330 eV (the middle of its fade, and below the program's default for many elements) and Gaussian smearing of 0.01 eV. r²SCAN relaxed the structures, at its own lattice. The values in HSE06 and a dielectric-dependent r²SCAN hybrid (8.5% exact exchange, which is 1/ε∞ in r²SCAN) are single points on those. Each supercell's energy follows our DFT code's search for lower electronic states, magnetic ones included. The reference is a perfect supercell of 576 atoms with the same length along the line. Forces are under 0.02 eV/Å, at the k-point (¼, ¼, ¼). Charged cells have Kumagai and Oba's correction, with r²SCAN's static permittivity (a mean of 11.7), and the two cells are aligned by the potential at the atoms farthest from the cores. A charge counts only where our own test finds its carriers bound to the defect, and not spread through the cell or along a core. A carrier that only a hybrid's own relaxation would trap is missed.", "search": "At the core the learned potential PET-MAD made 96 relaxations, from unlike hollows and other places and from random leaps. At each charge of the main search another learned potential relaxed 76 starts. In 56 more in all, the interstitial had changed places with a near atom. DFT relaxed 12 structures: the lowest of those, and at other charges its own lowest. The perfect crystal was searched likewise, with 2 in DFT.", "known_errors": "This kind of calculation missed its small check against measurements. In Si, r²SCAN binds neutral O 44% and neutral B 90% more strongly than measured, and neutral Au 53% more weakly, though measurements average over sites. A weaker check of sites, mostly against images of nitride alloys, passed with 9 of 10: in eight cases in GaN, AlN and diamond (four from one experiment) r²SCAN puts the solute on the observed side of the core, as its size alone would, and in GaN it picks the dislocation that gathers more Al, but not the one that gathers more Mg. Binding energies in other hosts, and the charge levels, are unchecked. In 15 repeats, a cell with 1.8 times the atoms changed r²SCAN's binding by 0.025 eV (3%) on average, and by up to 0.08 eV (20%) for a charged dopant in GaAs. In 5, a longer line changed it by 0.016 eV (1%) on average. In 29 random cases, two searches from different seeds, one twice as wide and neither with exchanges of atoms, gave main values within 0.05 eV in 25. For a vacancy and an interstitial in SiC they differed by 0.6 and 0.7 eV (19 and 66%). In 6 cases the energy at some charge differed by over 0.1 eV, so the other charges and the levels are less sure. On 67 bindings in 14 semiconductors, r²SCAN in VASP differed by 0.024 eV (2%) on average, and at most by 0.18 eV (43%), for Cu in InP. That leaves out five in which VASP ended in another spin state, and those in which it gave no value. In 58 tests of r²SCAN, PBEsol and RPBE on small cells, these settings gave forces within 0.5% of those at 600 eV with the default cores.", "doubts": ["Some of these results are doubtful; see the notes after them."], "charge": {"at_the_core": 1, "in_the_perfect_crystal": 1}, "binding_energy_eV": {"r²SCAN": 1.34, "HSE06": 1.31, "dielectric-dependent r²SCAN hybrid": 1.34}, "agreement": "All find attraction. They span 0.03 eV, or 2% of their mean size.", "by_charge": {"+3": {"r²SCAN at the core": "leaves holes in a band", "r²SCAN in the perfect crystal": "not calculated"}, "+1": {"r²SCAN at the core": "12 Si at 2.69–3.34 Å, 0.0 μB", "r²SCAN in the perfect crystal": "10 Si at 2.51–2.78 Å, 0.0 μB", "binding_eV": {"r²SCAN": 1.34, "HSE06": 1.31}}, "0": {"r²SCAN at the core": "leaves electrons in a band", "r²SCAN in the perfect crystal": "leaves electrons in a band"}, "−1": {"r²SCAN at the core": "leaves electrons in a band", "r²SCAN in the perfect crystal": "not calculated"}}, "charge_levels": {"about": "Transitions between the charges that count, in eV above the perfect crystal's valence edge, so with no shallow, hydrogen-like ones. HSE06 has only the charges that r²SCAN makes stable in or near its gap, at the core or in the crystal. The core's are given only within the window in which the clean core stays neutral, as judged by the clean array's bands and by opening a bond to trap two carriers.", "r²SCAN": {"crystal's_gap": 0.77, "in_the_perfect_crystal": "none found", "window": [0.08, 0.59], "at_the_core": "none found", "binding_eV_with_the_Fermi_level_at_the_window's_ends": [1.34, 1.34]}, "HSE06": {"crystal's_gap": 1.15, "in_the_perfect_crystal": "none found", "window": [0.1, 0.98], "at_the_core": "none found", "binding_eV_with_the_Fermi_level_at_the_window's_ends": [1.31, 1.31]}}, "by_place": {"about": "r²SCAN's binding at each unlike place that it relaxed, with the charge +1 there and in the perfect crystal.", "columns": ["x from the core's middle (Å)", "y", "the clean site's volume (% over the crystal's)", "nearest atoms", "binding (eV)"], "rows": [[3.0, 1.3, 1.2, "12 Si at 2.69–3.34 Å", 1.34], [-0.3, 1.6, 3.9, "11 Si at 2.57–3.19 Å", 0.85], [3.2, 1.6, 2.3, "11 Si at 2.53–3.05 Å", 0.66], [3.6, -1.5, -1.0, "11 Si at 2.54–3.05 Å", 0.52], [-0.5, 4.3, 4.8, "10 Si at 2.53–2.89 Å", 0.3]]}, "structures_in_r²SCAN": {"about": "Of the main states. Atoms are given in Å from the guest, with z along the line, and at the core y normal to {111}. The crystal's nearest neighbours are 2.36 Å apart. An interstitial's clean site is the six nearest atoms of the clean cell. A Löwdin charge depends on its basis, and suits only a comparison of the two places.", "clean_core": {"period_ang": 3.85, "in_7.70_ang_of_line": {"rings_of_3_4_5_or_7_atoms": {"5": 2, "7": 6}, "atoms_without_their_four_usual_neighbours": {}}, "shortest_and_longest_bonds_ang": {"Si–Si": [2.31, 2.45]}, "least_and_greatest_bond_angle_deg": [97, 134]}, "at_the_core": {"ang_from_the_core's_middle": 3.3, "side": "away from the extra half-plane (stretched)", "clean_site's_Voronoi_volume_percent_over_the_crystal's": 1.2, "electron's_potential_energy_at_the_clean_site_over_the_far_atoms'_eV": -0.1, "nearest_atoms": "12 Si at 2.69–3.34 Å", "host_atoms_that_moved_over_0.3_bonds": 2, "Lowdin_charge_e": 0.76, "moment_added_to_the_cell_muB": 0.0, "charge_correction_eV": 0.07, "atoms": ["Na 0.00 0.00 0.00", "Si 2.53 -0.90 0.14", "Si 2.28 1.53 0.13", "Si -2.10 -0.86 -1.56", "Si -1.47 1.49 -1.79", "Si -0.87 -0.91 2.51", "Si -2.01 -1.85 0.67", "Si -1.19 1.48 2.17", "Si 0.97 2.20 -1.80", "Si 1.58 -1.82 -1.95", "Si 1.47 -1.65 2.19", "Si 1.07 2.29 2.08", "Si -2.48 2.23 0.21", "Si -0.61 -1.82 -3.06"]}, "in_the_perfect_crystal": {"nearest_atoms": "10 Si at 2.51–2.78 Å", "host_atoms_that_moved_over_0.3_bonds": 0, "Lowdin_charge_e": 0.76, "moment_added_to_the_cell_muB": 0.0, "charge_correction_eV": 0.07, "atoms": ["Na 0.00 0.00 0.00", "Si 1.18 -0.84 -2.04", "Si 1.18 -0.84 2.04", "Si 0.00 2.51 0.00", "Si -2.36 -0.84 0.00", "Si -2.27 1.60 0.00", "Si 1.14 1.60 -1.96", "Si -1.13 -1.61 -1.96", "Si 1.14 1.60 1.96", "Si -1.13 -1.61 1.96", "Si 2.27 -1.61 0.00"]}}, "notes_on_the_results": {"doubts": ["With the guest taken out again, the dislocation relaxed up to 0.42 eV below the clean cell in r²SCAN. In every method such a fall is taken off the binding of each state whose core has changed in that way, which for the main one is 0.42 eV in r²SCAN, 0.43 eV in HSE06 and 0.43 eV in the dielectric-dependent r²SCAN hybrid. A state that is only about halfway there is unsure by the whole fall, and a level includes any difference between its two charges' falls."]}, "run_times": ["r²SCAN relaxation of the host alone in the dipole's cell, with a search for lower electronic states, in our DFT code (576 atoms): 340 s on 32 vCPUs (AMD EPYC).", "a search of a defect's sites and shapes, with the learned potential PET-MAD, 2 runs (576 atoms): 329 to 348 s each on 16 vCPUs (AMD EPYC).", "r²SCAN relaxation of the defect in the dipole's cell, with a search for lower electronic states, in our DFT code, 12 runs (577 atoms): 26 to 60 s each on one H100.", "relaxations with a learned potential, and not DFT, 10 runs (577 atoms): 3 to 20 s each on one shared H100.", "r²SCAN relaxation of the host after the guest has left, in the dipole's cell, with a search for lower electronic states, in our DFT code (576 atoms): 25 s on one H100.", "HSE06 single point of the defect in the dipole's cell, with a search for lower electronic states, in our DFT code (577 atoms): 47 s on one H100.", "HSE06 single point of the host alone in the dipole's cell, with a search for lower electronic states, in our DFT code (576 atoms): 47 s on one H200.", "HSE06 single point of the host after the guest has left, in the dipole's cell, with a search for lower electronic states, in our DFT code (576 atoms): 46 s on one H100.", "r²SCAN relaxation of carriers that the clean core traps, in the dipole's cell, with a search for lower electronic states, in our DFT code, 2 runs (576 atoms): 328 to 1,663 s each on 32 vCPUs (AMD EPYC).", "dielectric-dependent r²SCAN hybrid single point of the defect in the dipole's cell, with a search for lower electronic states, in our DFT code (577 atoms): 63 s on one H100.", "dielectric-dependent r²SCAN hybrid single point of the host alone in the dipole's cell, with a search for lower electronic states, in our DFT code (576 atoms): 59 s on one H200.", "dielectric-dependent r²SCAN hybrid single point of the host after the guest has left, in the dipole's cell, with a search for lower electronic states, in our DFT code (576 atoms): 61 s on one H100.", "r²SCAN relaxation of the host alone in the perfect supercell, with a search for lower electronic states, in our DFT code (576 atoms): 321 s on 32 vCPUs (AMD EPYC).", "r²SCAN relaxation of the defect in the perfect supercell, with a search for lower electronic states, in our DFT code, 2 runs (577 atoms): 25 to 33 s each on one H100.", "HSE06 single point of the defect in the perfect supercell, with a search for lower electronic states, in our DFT code (577 atoms): 47 s on one H100.", "HSE06 single point of the host alone in the perfect supercell, with a search for lower electronic states, in our DFT code (576 atoms): 47 s on one H100.", "dielectric-dependent r²SCAN hybrid single point of the defect in the perfect supercell, with a search for lower electronic states, in our DFT code (577 atoms): 60 s on one H100.", "dielectric-dependent r²SCAN hybrid single point of the host alone in the perfect supercell, with a search for lower electronic states, in our DFT code (576 atoms): 56 s on one H200."]}